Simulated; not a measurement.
{"formula": "Sr2SnS4", "space_group": "Ama2", "property": "point defect", "of": {"defect": "Pm on Sr's site", "site": ["Sr", "4a", 0, 0, 0]}, "method": {"name": "HSE06 supercell at one k-point, with the atoms held where r²SCAN+rVV10 left them after a search in PBEsol, and corrected for its size, with the 4f electrons of Pm held in the core, as many as Pm³⁺ has", "program": "VASP 6.6.1, with our DFT code for the band gap and the permittivities, and pydefect 0.10.1 for the correction", "known_error": "This sort of defect wasn't checked systematically, but donors' levels deeper than 0.1 eV were 0.3 eV from measured ones on average, and anion vacancies' 0.5 eV; any level at which the 4f shell of Pm gains or loses an electron is missing, and so is any charge that needs one."}, "notes": ["Charges from +1 to −1 were calculated, in a supercell of 56 atoms whose images lie 12.3 Å apart. There, at one mean-value k-point, away from Γ, VASP relaxed 13 defect structures with PBEsol, and then, with r²SCAN+rVV10, the best at each charge that the defect held. A relaxation stops, often at its first step in the second functional, once it is predicted to gain under 4 meV more in the first or 8 meV in the second, and that gain is counted. One that runs out of steps may have up to 50 meV left. The size correction (after Kumagai and Oba) uses a static permittivity of 10.5 to 11.2 by axis. Of two sites it is on the one that is lowest at a charge of +1, by 0.26 eV in PBEsol. Its other charges were started only there, and on another site its levels may differ.", "The 4f electrons of Pm are held in the core, so any band edge, level or trapping that they would bring is left out.", "This Pm has its usual valence at a charge of +1, so at −1 the last electrons may be trapped on the host's atoms beside it. Only the nearest neighbours are listed, so longer bonds may be left out.", "The remaining notes are on the crystal's structure and ground state.", "The gap in r²SCAN+rVV10 is typically 20 to 30% too narrow, by our tests."], "caution": "Some of these results are doubtful; see the notes after them.", "structure": {"cell": {"a": 9.981, "b": 10.312, "c": 7.269}, "sites": [["Sr", "4a", 0, 0, 0], ["Sr", "4b", 0.25, 0.1912, 0.4607], ["Sn", "4b", 0.25, 0.2773, 0.9725], ["S", "4b", 0.25, 0.0701, 0.8145], ["S", "4b", 0.25, 0.4396, 0.7378], ["S", "8c", 0.0546, 0.2742, 0.1646]], "relaxed_in": "r²SCAN+rVV10", "starting_structure": "a measured one from the Crystallography Open Database"}, "values": {"host_band_gap_eV": 3.61, "stable_charges": null, "transition_levels": [{"charges": "+1/-1", "above_valence_band_eV": null, "below_conduction_band_eV": null}]}, "ground_state": {"method": "r²SCAN+rVV10", "program": "our DFT code", "energy_above_hull_meV_per_atom": 20, "magnetic_order": "none"}, "notes_on_the_results": {"notes": ["VASP then ran HSE06 on four of the defect's structures and on the perfect cell, with the atoms held. Those are the states that were stable in r²SCAN or might become so, and the hybrid hasn't tested any other charge. The valence-band top is the perfect cell's highest level, moved by r²SCAN's step from its k-point to the true top, and the gap of 3.6 eV is HSE06's by our DFT code. These values leave out spin–orbit coupling, which narrows the ground state's gap by 0.02 eV.", "As the Fermi level rises through the gap, the defect's charge seems to go from +1 to −1. (+1/−1) isn't settled: at a charge of 0, the study in r²SCAN, with self-interaction taken out, traps its electron, and the hybrid binds it less than that study does, and by under 0.6 eV if at all, on a structure from that study. Whatever that state's energy, the charges +1 and −1 cross 2.73 eV above the valence-band top and 0.88 eV below the conduction-band bottom, so the donor level is at least that deep. The charge of −1 may not be stable at all, since the state at a charge of 0 may lie lower.", "Counting from the valence-band top, the study from r²SCAN+rVV10's energies, in the same gap, has (+1/0) at 2.62 eV; (0/−1) at 2.65 eV. That study's energy at a charge of 0 isn't plain r²SCAN's, whose self-interaction tends to spread a carrier. The trapped electron's energy is taken from its orbital, as calculated in the same structure without that carrier. Not all of that study's levels are settled.", "At a charge of +1, it has 8 S at 2.82 to 3.24 Å, where Sr had 8 S at 2.93 to 3.41 Å. At a charge of −1, it has 8 S at 2.77 to 3.40 Å, where Sr had 8 S at 2.93 to 3.41 Å, and one S atom has moved 1.2 Å towards the defect's site.", "With self-interaction taken out, the study in r²SCAN traps an electron 0.98 eV from the conduction-band bottom, at a charge of 0. Methods can differ by half an eV or more on such a carrier, even on one structure.", "These further numbers aren't settled. A state at a charge of 0 isn't counted, since a carrier is bound less than in r²SCAN with its self-interaction taken out. If it is counted, then by HSE06's own states, at +1, 0 and −1, the metastable (+1/0) lies 0.54 eV below the conduction-band bottom.", "HSE06 often makes so wide a gap too narrow, by a few tenths of an eV or, in the widest, by over 2 eV, so levels may lie further from one edge or both than is given, and one just inside the true gap may be missed."]}, "run_times": {"this_property": ["Our DFT code, r²SCAN single point, 2 runs (14 atoms): 14 s (32 k-points) and 26 s (108 k-points) on 4 vCPUs (AMD EPYC).", "Our DFT code, r²SCAN single point with band energies (14 atoms, 32 k-points, bands at 55 k-points): 16 s on 16 vCPUs (AMD EPYC).", "Our DFT code, r²SCAN single point with band energies (14 atoms, 32 k-points, bands at 15 k-points): 21 s on 4 vCPUs (AMD EPYC).", "Our DFT code, HSE06 single point with band energies (14 atoms, 18 k-points, bands at 2 k-points): 54 s on 16 vCPUs (AMD EPYC).", "Our DFT code, r²SCAN single point with band energies (14 atoms, 63 k-points, bands at 4 k-points): 15 s on 4 vCPUs (AMD EPYC).", "Our DFT code, r²SCAN DFPT Γ-point phonons, permittivity and Born charges with their ground state (14 atoms, 32 k-points, further k-points of its own for the field's response): 35 s on 16 vCPUs (AMD EPYC).", "pydefect, finite-size charge corrections, 18 runs: 2 to 3 s each on 4 vCPUs, summing to 40 s.", "Its runs, timed or not, include those on the perfect crystal, and the semilocal search for the defect's structures."]}}